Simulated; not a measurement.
{"formula": "LaScNi2", "space_group": "R-3m", "property": "optical response and colour of a metal", "method": {"name": "r²SCAN", "program": "dft", "known_error": "In our tests on 21 metals, its reflectance near 633 nm missed the measured one by 4 percentage points in the median, but by 19 to 28 in copper, TiN and AuAl₂, and in an earlier test by 38 in VN."}, "notes": ["The spectrum is that of independent particles, without local fields or spin–orbit coupling. The free electrons' damping isn't calculated, but taken as 0.1 eV. The transitions between bands are smeared by 0.1 eV, and their lifetimes, which would smooth peaks and dips, are left out.", "A reflectance is a flat surface's at normal incidence, and the colour is that of its mirror reflection in daylight. They and ε are means over polarisations. The film is free-standing and has that mean ε, and the sunlight is AM1.5G. The sphere is far smaller than the wavelength, and a value for a range is a mean over photon energy.", "r²SCAN misplaces the f levels of La, so the transitions from or to them are unreliable.", "The lowest plasmon is taken as the first energy at which ε₁ rises through zero with an ε₂ under 2, or under 5 if that zero is sharp. The strongest peak of energy loss can lie far higher. Over 8 eV ε₁ often grazes zero, so the plasmon can be many eV wide, and another zero could have counted. Its energy hasn't been tested against measurement."], "values": {"unscreened_plasma_energy_of_free_electrons_eV": 3.93, "least_unscreened_plasma_energy_over_polarisations_eV": 3.39, "polarisation_of_plasmon_and_onset": "across c", "lowest_plasmon_eV": 11.31, "interband_onset_eV": null, "reflectance_percent": {"450 nm": 52, "550 nm": 58, "633 nm": 64, "650 nm": 63}, "permittivity_at_633_nm": {"ε1": -8.5, "ε2": 25}, "interband_ε2": {"0.5 eV": 50, "0.75 eV": 35, "1 eV": 30, "1.25 eV": 26, "1.5 eV": 25, "2 eV": 23, "3 eV": 11, "5 eV": 6.5}, "plasmonic_quality_−ε1/ε2_at_633_nm": 0.34, "colour_CIELAB": {"L*": 81, "a*": 3, "b*": 6, "C*": 7}, "sunlight_absorbed_by_an_opaque_piece_percent": 41, "daylight_through_a_10_nm_film_percent": 25, "width_of_hyperbolic_range_eV": 0.0, "absorption_of_a_small_sphere_in_water_um2_per_um3": {"400 to 700 nm": 18, "700 to 1350 nm": 4.9}, "mean_interband_ε2_from_800_to_2500_nm": 31}, "structure": {"cell": {"a": 4.418, "c": 14.252}, "sites": [["La", "3a", 0, 0, 0], ["Sc", "3b", 0, 0, 0.5], ["Ni", "6c", 0, 0, 0.2076]], "relaxed_in": "r²SCAN", "starting_structure": "a calculated one from the Alexandria database"}, "ground_state": {"method": "r²SCAN", "program": "dft", "energy_above_hull_meV_per_atom": 112, "magnetic_order": "none"}, "notes_on_the_results": {"notes": ["The free electrons' plasma energy is 3.93 eV (4.2 across c and 3.4 along c). The plasmon is given for light polarised across c, where the crystal conducts best. With the transitions between bands, the lowest plasmon lies at 11.31 eV, where that polarisation's ε₁ rises through zero and ε₂, with the free electrons' part, is 1.1.", "Up to 8 eV, the mean ε₂ of the transitions between bands has local peaks of 31 at 1.8 eV and 12 at 3.9 eV. For light polarised across c, the ε₂ of the transitions between bands is already over 1 at 0.3 eV, the lowest energy that is looked at, so no onset is given. A clear window, in which it stays under 1 just above the plasmon, is looked for only where the plasmon lies under 5 eV.", "At 633 nm, depending on the polarisation, it reflects 61% across c and 69% along c, a contrast of 8 points.", "The absorption of a small sphere of it in water has no strong, clear peak between 0.5 and 5 eV, but rises to 82 μm² per μm³ by 5 eV. The sphere's plasmon needs ε₁ near −3.5 and a small ε₂.", "From 0.57 eV to 1.77 eV, ε₁ is negative for one polarisation and positive for another, and that is the widest of several such stretches. But to count as hyperbolic it has to be larger in size than ε₂ in both, and no such range is 0.05 eV wide. Within that stretch it comes nearest at 0.80 eV, where ε is −23 + 39i across c and 14 + 24i along c."]}, "run_times": {"this_property": ["r²SCAN single point with independent-particle optics (4 atoms, 800 k-points, 81 bands, k·p interpolation between the k-points): 39 s on 4 vCPUs (AMD EPYC)."]}}